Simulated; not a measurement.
{"formula": "SrAl3", "space_group": "P6_3/mmc", "property": "orbital make-up of the electronic states", "method": {"name": "r²SCAN, with Löwdin's projections of the states", "program": "our DFT code", "known_error": "In our tests on 61 crystals, our DFT code and VASP agreed within 0.05 eV on a centre and 1 point on a share nine times in ten, but another choice of orbitals often changes a share by 10 to 60% of itself, and typically moves a centre by 0.1 eV, or by 0.3 for an early metal's d and 0.7 for a metal's p."}, "notes": ["Our DFT code projects the states on free atoms' orbitals, made orthogonal by Löwdin's method, and our own script averages over energy, so counts and shares are approximate.", "A shell's centre is the mean energy of the middle 80% of its filled states, over all its element's atoms, and its marks are the means around their 10% and 90% points. Its count includes its share of the bonds, so a formally empty shell has one too.", "Energies are from the Fermi level, and states are counted down to −17 eV. A shell may have gaps between its marks, so its centre is a mean and needn't be a level. Weight in a distant band can pull a mark far out, and the centre too.", "Densities of states are of both spins, and are converged to about 5%, except beside narrow peaks and in dips. Those at the Fermi level are averaged over about 0.1 eV, so beside a steep edge they take in its tail.", "The rest of the states lies in shells that aren't named, such as most elements' outer s, or in no orbital, as between the atoms. Most metals' empty p shells aren't projected on, so their neighbours' counts and shares take in part of that weight.", "The empty d shell of Sr is projected on for the shares, and not for the counts.", "The d shell of Sr is wide enough to take in part of the neighbours' states, so its weight at the Fermi level can be too high."], "caution": "The crystal's structure or ground state is in some doubt; see the notes after the results.", "values": {"filled_shells": {"Al 3p": {"electrons_per_atom": 2.4, "centre_eV": -3.11, "lower_mark_eV": -7.2, "upper_mark_eV": -0.7}}, "states_at_the_fermi_level_per_eV_per_atom": 0.42, "mean_states_per_eV_per_atom_in_ranges_from_the_fermi_level": {"−1.5 to 0 eV": 0.4, "−0.3 to 0 eV": 0.4, "0 to 0.3 eV": 0.37, "0 to 1.5 eV": 0.42}, "shares_at_the_fermi_level_percent": {"Al 3p": 53, "Sr 4d": 24, "the rest": 22}, "states_at_the_fermi_level_per_eV_per_atom_of_its_element": {"Sr 4d": 0.4, "Al 3p": 0.3}}, "structure": {"cell": {"a": 5.779, "c": 18.229}, "sites": [["Sr", "2c", "1/3", "2/3", 0.25], ["Sr", "4f", "1/3", "2/3", 0.0374], ["Al", "2a", 0, 0, 0], ["Al", "2b", 0, 0, 0.25], ["Al", "2d", "1/3", "2/3", 0.75], ["Al", "12k", 0.1686, 0.3372, 0.63]], "relaxed_in": "r²SCAN", "starting_structure": "a calculated one from the Alexandria database"}, "ground_state": {"method": "r²SCAN", "program": "our DFT code", "energy_above_hull_meV_per_atom": 43, "magnetic_order": "none"}, "notes_on_the_results": {"notes": ["Within 1.5 eV of the Fermi level the density of states, per eV and atom and averaged over about 0.1 eV, is highest (0.51) at +1.45 eV. Within 1.5 eV of the Fermi level it is lowest (0.35) at −1.00 eV.", "The remaining notes are on the crystal's structure and ground state.", "Learned potentials relaxed some other structures of this formula and put them higher, and DFT didn't calculate them, so one may still be lower."]}, "run_times": {"this_property": ["Our DFT code, r²SCAN single point with density of states, 2 runs (24 atoms, 147 k-points, 676-point k-mesh for the density of states): 25 to 27 s each on 16 vCPUs (AMD EPYC).", "Of these, the runs added for the analysis of the shells (methods run: r²SCAN) used 7.2 vCPU-minutes.", "Of these, the runs added for the analysis of the Fermi level (methods run: r²SCAN) used 6.7 vCPU-minutes.", "A calculation may also rest on runs that weren't added for it."]}}